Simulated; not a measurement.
{"formula": "MnFe3Ni6", "space_group": "P2_1/m", "property": "relaxed structure and formation energy", "method": {"name": "r²SCAN", "program": "dft", "known_error": "On magnetic metals in our tests, it missed measured formation enthalpies by 0.08 eV per atom and volumes by 2% on average. Its competing phases and elements may have used any of our builds. Put on one zero, their energies agreed within 0.13 meV per atom in nine of ten, but about one magnetic run in fifty ended in another state."}, "notes": ["A learned potential took the relaxation's first steps, and DFT finished it. No distortion of lower symmetry was looked for, except any that an order of spins or orbitals brings, so the crystal may be unstable against one.", "The hull is built from a list of measured and predicted phases of these elements, in the same method. Most of those were relaxed by a learned potential and then loosely by DFT, which in a few left the potential's cell as it was.", "In our tests the cohesive energies of 22 transition metals missed by 0.4 eV per atom on average, and a compound carries its elements' errors in proportion.", "The states at the Fermi level are averaged over about 0.1 eV.", "A label such as Fe1 counts that element's sites, in the structure's order.", "Our list of phases has no other structure of this formula, so none was compared.", "r²SCAN puts the magnetic metals Cr, Fe and Co too low in energy beside many of their compounds, so one that has been made can seem unstable, most of all where that element is among its competing phases. In our tests, the formation energies of CoSb, Co₂P, Zr₂Co, HfCo₂, FeGe, FeSi and Cr₃Si lay about 0.1 to 0.2 eV per atom above measured ones, but those of Pt's alloys with Cr or Fe (CrPt₃, FePt, FePt₃ and Fe₃Pt) lay about as far below.", "r²SCAN can give a metal moments that are too large, or that the real one lacks, and can choose the wrong order."], "structure": {"cell": {"a": 7.859, "b": 3.584, "c": 7.97, "beta": 90.73}, "sites": [["Mn", "2e", 0.055, 0.25, 0.3893], ["Fe", "2e", 0.25, 0.25, 0.0045], ["Fe", "2e", 0.4446, 0.25, 0.5989], ["Fe", "2e", 0.6523, 0.25, 0.2046], ["Ni", "2e", 0.1476, 0.25, 0.7029], ["Ni", "2e", 0.3548, 0.25, 0.2963], ["Ni", "2e", 0.5492, 0.25, 0.9008], ["Ni", "2e", 0.7488, 0.25, 0.5052], ["Ni", "2e", 0.8457, 0.25, 0.8046], ["Ni", "2e", 0.9491, 0.25, 0.0955]], "relaxed_in": "r²SCAN", "before_relaxation": {"source": "a calculated one from the Alexandria database", "space_group": "P2_1/m", "cell": {"a": 7.953, "b": 3.583, "c": 8.002, "beta": 90.34}, "sites": [["Mn", "2e", 0.0551, 0.25, 0.3897], ["Fe", "2e", 0.2499, 0.25, 0.0028], ["Fe", "2e", 0.446, 0.25, 0.6004], ["Fe", "2e", 0.652, 0.25, 0.2031], ["Ni", "2e", 0.1478, 0.25, 0.7021], ["Ni", "2e", 0.3553, 0.25, 0.2981], ["Ni", "2e", 0.549, 0.25, 0.9007], ["Ni", "2e", 0.749, 0.25, 0.5031], ["Ni", "2e", 0.8462, 0.25, 0.8032], ["Ni", "2e", 0.9486, 0.25, 0.0964]]}}, "values": {"formation_energy_eV_per_atom": -0.128, "energy_above_hull_meV_per_atom": 25, "cohesive_energy_eV_per_atom": 4.64, "band_gap_eV": 0.0, "states_at_fermi_level_per_eV_per_atom": 0.53, "unenhanced_sommerfeld_coefficient_mJ_per_K2_per_mol_of_atoms": 1.25, "density_g_per_cm3": 8.5, "volume_Å3_per_atom": 11.22, "magnetic_order": "ferromagnetic", "kind_of_order_is_decided_in_this_method": true, "net_moment_μB_per_formula_unit": 16.52, "dimensions_of_bonding": 3, "is_polar": false, "nearest_neighbours_Å": {"Ni–Ni": 2.45, "Fe–Ni": 2.46, "Mn–Ni": 2.48}, "neighbours": {"Mn": "10 Ni (2 at 2.48, 6 at 2.50 and 2 at 2.59 Å) and 2 Mn at 2.67 Å [cuboctahedron]", "Fe1": "10 Ni at 2.46 to 2.52 Å and 2 Fe at 2.57 Å [cuboctahedron]", "Fe2 and Fe3": "8 Ni at 2.46 to 2.54 Å and 4 Fe at 2.50 to 2.57 Å [cuboctahedron]", "Ni1 and Ni4": "4 Fe at 2.49 to 2.52 Å, 3 Mn at 2.50 to 2.59 Å and 5 Ni at 2.50 to 2.58 Å [cuboctahedron]", "Ni2": "5 Fe (2 at 2.46, 1 at 2.50 and 2 at 2.52 Å), 1 Mn at 2.48 Å and 6 Ni (4 at 2.51 and 2 at 2.53 Å) [cuboctahedron]", "Ni3": "5 Ni (1 at 2.46, 2 at 2.51 and 2 at 2.52 Å) and 7 Fe (3 at 2.50, 3 at 2.53 and 1 at 2.54 Å) [cuboctahedron]", "Ni5": "8 Ni at 2.45 to 2.53 Å, 2 Fe at 2.47 Å and 2 Mn at 2.50 Å [cuboctahedron]", "Ni6": "7 Ni (1 at 2.45, 2 at 2.49 and 4 at 2.53 Å), 1 Mn at 2.48 Å and 4 Fe (1 at 2.48 and 3 at 2.50 Å) [cuboctahedron]"}, "shortest_distances_of_other_pairs_Å": {"Mn–Fe": 3.45}, "lowest_mixture_of_other_formulas": [{"formula": "FeNi", "space_group": "P4/mmm", "share_of_atoms": 0.467, "formation_energy_eV_per_atom": -0.105, "structure_is_from": "the Materials Project"}, {"formula": "MnFe2Ni9", "space_group": "P4/mmm", "share_of_atoms": 0.4, "formation_energy_eV_per_atom": -0.164, "structure_is_from": "Alexandria"}, {"formula": "MnNi", "space_group": "Pm-3m", "share_of_atoms": 0.133, "formation_energy_eV_per_atom": -0.292, "structure_is_from": "the Materials Project"}], "energy_above_that_mixture_meV_per_atom": 25}, "notes_on_the_results": {"notes": ["The formation energy is relative to antiferromagnetic δ-Mn (lower in r²SCAN than its usual form), ferromagnetic bcc Fe and ferromagnetic fcc Ni.", "The relaxed crystal is itself among the listed phases, one from Alexandria."]}, "run_times": {"relaxation_and_ground_state": ["The learned potential PET-OMat, first guess at the structure, which DFT may not use (20 atoms): 16 s on 4 vCPUs (Intel Xeon).", "r²SCAN single point, 19 runs (spin-polarised): from 19 s (20 atoms, 192 k-points, light settings) to 2.0 min (40 atoms, 96 k-points, light settings) on 16 vCPUs, summing to 23 min.", "r²SCAN single point, 22 runs (spin-polarised, light settings): from 47 s (20 atoms, 192 k-points) to 4.1 min (40 atoms, 96 k-points) on 4 vCPUs, summing to 41 min.", "r²SCAN single point, 4 runs (spin-polarised): from 4 s to 5 s (both of those: 40 atoms, 96 k-points, light settings) on one H100 GPU, summing to 19 s.", "r²SCAN relaxation, 3 runs (spin-polarised): from 76 s (20 atoms, 192 k-points, 6 steps) to 2.8 min (40 atoms, 96 k-points, 8 steps) on 16 vCPUs (AMD EPYC), summing to 6.4 min.", "r²SCAN single point (20 atoms, 192 k-points, spin-polarised, light settings): 4.0 min on 4 vCPUs (Intel Xeon 6975P-C).", "r²SCAN single point with band energies, 2 runs (20 atoms, 400 k-points, bands at 137 k-points, spin-polarised): 1.7 to 1.8 min each on 16 vCPUs (AMD EPYC).", "Together these used 12 vCPU-hours and 19 s of an H100."]}}